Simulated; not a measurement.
{"formula": "Al2CrS4", "space_group": "Fd-3m", "property": "plasma frequency and Fermi velocity", "method": {"name": "r²SCAN", "program": "The DFT code and BoltzTraP2 26.3.1", "known_error": "In our tests on 28 metals, its plasma frequencies missed the measured ones by 13% in the median and were mostly too high, most of all in the magnets Fe and FeSn, at 1.7 and 2.6 times the measured."}, "notes": ["BoltzTraP2 interpolated the bands from 84 irreducible k-points. The sums over the Fermi surface are at 300 K, without spin–orbit coupling. The plasma frequency is Drude's, unscreened. All electrons are taken to have one mean free path λ, which isn't calculated. Correlations that make electrons heavier are left out.", "These are the figures of the magnetic order that is given, and can change much with that order.", "The remaining notes are on the crystal's structure and ground state.", "Without a U, r²SCAN can turn an insulating sulfide or selenide with moments into a metal, as r²SCAN did GaV₄S₈ in our tests, though most such metals had no gap in HSE06 either.", "r²SCAN can give a metal moments that are too large, or that the real one lacks, and can choose the wrong order."], "caution": "The crystal's structure or ground state is in some doubt; see the notes after the results.", "values": {"plasma_frequency_eV": 1.41, "rms_fermi_velocity_1e5_m_per_s": 1.8, "resistivity_times_mean_free_path_1e-16_ohm_m2": 51.0, "spin_polarisation_of_current_percent": 100}, "structure": {"origin_choice": 2, "cell": {"a": 10.086}, "sites": [["Al", "16c", 0, 0, 0], ["Cr", "8b", 0.375, 0.375, 0.375], ["S", "32e", 0.2398, 0.2398, 0.2398]], "relaxed_in": "r²SCAN", "starting_structure": "a guess, made by putting other elements into another crystal's structure, and relaxing or resizing it with learned potentials"}, "ground_state": {"method": "r²SCAN", "program": "dft", "energy_above_hull_meV_per_atom": 76, "magnetic_order": "ferromagnetic"}, "notes_on_the_results": {"notes": ["The mean plasma frequency is 1.41 eV for the majority spin and 0.00 eV for the minority spin, which add in squares. In these sums the two spins have 0.43 and 0.00 states per eV and atom. With one relaxation time, the current's spin polarisation is 100%, in favour of the majority spin.", "The remaining notes are on the crystal's structure and ground state.", "Another structure of this formula, one from the Materials Project in space group Imma, lies 43 meV per atom below the crystal.", "The Cr ions lie on a symmetry axis and, by a rough count from the net moment, may have their d level partly filled. Uniform strains that split it led to no clearly lower state, but no run started from a Jahn–Teller distortion that alternates from ion to ion. So r²SCAN could have missed a gap that needs such a distortion, or an order of the orbitals or charges."]}, "run_times": {"this_property": ["r²SCAN single point with band energies, 5 runs (14 atoms, 8×8×8 k-mesh, spin-polarised): from 4 s (bands at 20 k-points) to 39 s (bands at 320 k-points) on 16 vCPUs, summing to 1.9 min.", "BoltzTraP2, band interpolation and Boltzmann transport, 3 runs (14 atoms, 6 bands): from 3 s (20 irreducible k-points) to 3 s (84 irreducible k-points) on 4 vCPUs (AMD EPYC), summing to 9 s.", "Together these used 31 vCPU-minutes."]}}